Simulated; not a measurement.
{"property": "formation energy and charge levels of a defect in a 2D semiconductor or insulator", "host": "monolayer MoTe₂ (2H)", "formula": "MoTe2", "defect": "vanadium (V) on a site of Mo beside C on a site of Te", "symbol": "V_Mo–C_Te", "series": ["Atoms on a site of Mo, beside C on a site of Te, in monolayer MoTe₂, with what is put in changing", "Monolayers with V on the site of a cation beside C on the site of an anion, with the host changing"], "method": "Plane-wave PAW DFT in our DFT code, on a free-standing monolayer that repeats only in its plane, with no symmetry and no vibrations. r²SCAN+rVV10 made 79 rough relaxations in a cell of 36 sites at one k-point, from different sites, remade bonds, random moves and net spins, and from the lowest neutral shapes among 120 relaxations in a learned potential. The search had no starts from the learned potential PET-MAD. In 3,051 other cases its starts gave a neutral form over 0.1 eV (4% of a typical gap) below the other first starts' in 1.0%, and such a form of another defect in 2.4%. That test covered only neutral states. r²SCAN+rVV10 relaxed the lowest few at each charge in the main cell of 108 sites at Γ, and HSE06, which has no dispersion here, relaxed the lowest few of those, and each charge's shape at the next. r²SCAN+rVV10 also tried HSE06's lowest. rev-vdW-DF2 relaxed only r²SCAN+rVV10's lowest, or failing that HSE06's. Each of these three functionals has its own lattice, which is held. Forces were brought under 0.025 eV/Å. The charges from −2 to +2 were tried. The screened hybrid is a single point on HSE06's structure. It is r²SCAN with a share of exact exchange that follows the sheet's calculated screening, from 5% at short range to 100% at long range. Spin–orbit coupling is only in the values that name it, which are single points with any moment along the normal. Each listed charge's lowest state in the main cell was tested by our DFT code's search for lower electronic states. A charged cell is corrected to a lone defect by our own form of the dielectric-slab correction (after Komsa and others, Phys. Rev. X 4, 031044), with r²SCAN+rVV10's static polarisabilities and the far atoms' potentials.", "lab_check_and_known_error": "This kind missed its lab check for levels, sites and ionisation energies, and passed it for the type of doping. The levels were measured by tunnelling in Mo and W dichalcogenides on substrates, while these sheets are free, and are themselves uncertain by 0.1 to 0.35 eV. With spin–orbit shifts added, HSE06's one-electron levels missed 21 measured depths by 0.30 eV on average (14% of the gap, against a mark of 10%), mostly by being shallower, and ordered 87% of clearly different pairs rightly. Its charge transition levels missed 12 by 0.29 eV (15%), the screened hybrid's by 0.27 (14%), and both ordered only 55% rightly. HSE06 had the measured type of doping in 24 of 26 cases, and the site, shape or spin in 10 of 14, some of them measured on thicker crystals, and two hosts' ionisation energies missed by 3% on average. Before doubtful measurements were set aside those were 25 of 29, 10 of 15 and, for three hosts, 6%. No formation energy was checked against a measurement. In r²SCAN+rVV10, and mostly in Mo and W dichalcogenides, a cell about twice as large moved formation energies and levels by 0.02 eV on average (under 1% of the mean energy or gap), though a shallow carrier's can move by 0.2. In that functional VASP repeated 49 formation energies to 0.02 eV on average (0.7% of their mean size), and 99 levels to under 0.01 eV (0.3% of the gap). In 59 cases from across this kind, a search with three times the starts found an HSE06 state that was over 0.1 eV lower (4% of a typical gap) at 10 of 195 charges, by up to 0.85 eV, though at none in a Mo or W dichalcogenide.", "definitions": "A defect counts as named while its guests stay near their sites and no other atom leaves its own by most of a bond. Other defects of the same atoms, such as swaps, weren't searched in full. Charge transition levels are thermodynamic, between the lowest shapes and spins found at each charge, and include the weakly screened energy of charging a sheet in vacuum. Of the band gaps, only the screened hybrid's and G₀W₀'s have that energy too, so a level just beyond another method's edge (a negative depth) can be inside a free sheet's gap. The screened hybrid's depths can be a few tenths of an eV too large, as its gap is mostly wider than G₀W₀'s and lacks spin–orbit coupling. A substrate or a dielectric would narrow the gap, and make donors and acceptors shallower. A carrier spreads over the cell if its mean weight on the outer half of the atoms is over 60% of that on all. A charge that is only such a carrier isn't counted, and a method that doesn't hold a charge has no value for its levels. A defect that is positive at mid-gap acts as a donor, and one that is negative as an acceptor, while a neutral one may still be a deep trap. There two charges are given where a level lies within 0.1 eV, and a neutral defect's spread carrier counts as given up. The screening length is 2π times the in-plane polarisability. One-electron levels are Kohn–Sham eigenvalues above that method's valence band, aligned by the far atoms with no charge correction. They're among the ten bands on either side of the last filled one, less those that spread over the cell. Without spin or spin–orbit coupling each holds two electrons. HSE06's solid reservoirs have r²SCAN+rVV10's cells, which are scaled to its own minimum unless they hold layers, chains or molecules. In a limit that is rich in one of the host's elements, the monolayer sets the other's, and no further compound is considered. A method in which the monolayer is unstable against its elements has no such limits. Heights count from the bent sheet, and nearest atoms are in Å from the defect's middle, with z along the normal. Moments are Hirshfeld's. A small v is a vacancy.", "notes": ["HSE06 suits metals poorly, so its formation energies that rest on metallic vanadium are less sure, though the levels don't rest on that. In HSE06, r²SCAN+rVV10 and rev-vdW-DF2 that metal has a cohesion of about 3.5, 4.9 and 5.6 eV an atom.", "V_Mo–C_Te(-1) has opposed moments in HSE06, which favours them, so it may be a broken-symmetry stand-in for the true spin state. Its largest moment is 1.1 μB there, and 0.0 in r²SCAN+rVV10.", "V_Mo–C_Te(-2) is counted, in r²SCAN+rVV10 and the runs that start from it, with another shape. There: One V lies 0.07 Å along the normal and 0.22 Å sideways from a site of Mo, with 1 C at 1.96 Å, 5 Te at 2.71 (×4) and 2.74 Å and 4 Mo at 3.19 (×2) and 3.57 (×2) Å. One C lies 1.08 Å inwards from a site of Te, with 1 V at 1.96 Å and 2 Mo at 2.01 Å. The two sites are 2.72 Å apart. Of the host's atoms, these have drawn together: Mo–Mo from 3.54 to 3.19 Å. The V and the C are 1.96 Å apart.", "V_Mo–C_Te(-2) has opposed moments in HSE06, which favours them, so it may be a broken-symmetry stand-in for the true spin state. Its largest moment is 1.2 μB there, and 0.2 in r²SCAN+rVV10.", "At the charge +2, HSE06 didn't hold a further hole at the defect."], "host_values": {"lattice_constants_Å": {"HSE06": [3.512], "r²SCAN+rVV10": [3.54], "rev-vdW-DF2": [3.538]}, "bonds_in_HSE06_Å": {"Mo–Te": [2.7]}, "band_gap_eV": {"HSE06": 1.57, "screened hybrid": 1.9, "r²SCAN+rVV10": 1.17, "rev-vdW-DF2": 1.11, "r²SCAN+rVV10 with spin–orbit coupling": 1.04, "G₀W₀ from r²SCAN, on HSE06's structure": 1.67}, "valence_band_from_the_vacuum_eV": {"HSE06": -5.22, "screened hybrid": -5.4, "r²SCAN+rVV10": -5.08, "rev-vdW-DF2": -5.08, "r²SCAN+rVV10 with spin–orbit coupling": -4.95}, "static_screening_length_in_r²SCAN+rVV10_Å": 67.6, "carriers_trapped_by_the_perfect_sheet": {"about": "In the same cells and methods, the sheet with no defect was searched for a pair of holes or of electrons that traps itself, from joined atoms and broken bonds, and in HSE06 for a single carrier, from a few distortions. A positive depth means that they are lower trapped than in the band, and a negative one that the state is metastable. No barrier to trapping was calculated, and none of this was checked against a measurement.", "states": [{"carriers": "an electron", "structure_in_HSE06": "No bond is made or broken. The largest moment is 0.78 μB, on Mo.", "transition": "(0/-1)", "below_the_conduction_band_eV": {"HSE06": -0.06, "screened hybrid": 0.02}}, {"carriers": "two electrons", "structure_in_HSE06": "No bond is made or broken. The largest moment is 0.80 μB, on Mo.", "transition": "(0/-2)", "below_the_conduction_band_eV": {"HSE06": -0.33, "screened hybrid": -0.24}}]}, "formation_energy_eV_per_formula_unit": {"HSE06": -1.0, "r²SCAN+rVV10": -0.66, "rev-vdW-DF2": -0.53}}, "formation_energy_when_neutral_eV": {"from non-magnetic bcc V, graphite, bcc Mo and solid Te (P3_121)": {"HSE06": 2.47, "r²SCAN+rVV10": 2.39, "rev-vdW-DF2": 2.37}, "on the two limits": "They are lower bounds, since a guest's own compounds with the host's elements may form first, which can raise them by several eV.", "Mo-rich, with V from non-magnetic bcc V and C from graphite": {"HSE06": 1.97, "r²SCAN+rVV10": 2.06, "rev-vdW-DF2": 2.11}, "Te-rich, with V from non-magnetic bcc V and C from graphite": {"HSE06": 1.47, "r²SCAN+rVV10": 1.73, "rev-vdW-DF2": 1.84}}, "energy_to_part_it_into_its_two_neutral_defects_eV": {"HSE06": 0.23, "r²SCAN+rVV10": 0.16, "rev-vdW-DF2": 0.08}, "charge_with_the_Fermi_level_at_mid_gap": {"HSE06": "0 or -1", "screened hybrid": "0 or -1", "r²SCAN+rVV10": "0 or -1", "rev-vdW-DF2": "0 or -1"}, "charges_stable_within_the_gap": {"HSE06": [0, -1], "screened hybrid": [1, 0, -1]}, "charge_transition_levels": [{"transition": "(+1/0)", "from_the_vacuum_eV": {"HSE06": -5.22, "screened hybrid": -5.18, "r²SCAN+rVV10": -5.21, "rev-vdW-DF2": -5.27, "r²SCAN+rVV10 with spin–orbit coupling": -5.17}, "above_the_valence_band_eV": {"HSE06": -0.01, "screened hybrid": 0.21, "r²SCAN+rVV10": -0.14, "rev-vdW-DF2": -0.19, "r²SCAN+rVV10 with spin–orbit coupling": -0.23}, "below_the_conduction_band_eV": {"HSE06": 1.58, "screened hybrid": 1.69, "r²SCAN+rVV10": 1.31, "rev-vdW-DF2": 1.29, "r²SCAN+rVV10 with spin–orbit coupling": 1.27}}, {"transition": "(0/-1)", "from_the_vacuum_eV": {"HSE06": -4.42, "screened hybrid": -4.47, "r²SCAN+rVV10": -4.52, "rev-vdW-DF2": -4.62, "r²SCAN+rVV10 with spin–orbit coupling": -4.5}, "above_the_valence_band_eV": {"HSE06": 0.79, "screened hybrid": 0.93, "r²SCAN+rVV10": 0.56, "rev-vdW-DF2": 0.46, "r²SCAN+rVV10 with spin–orbit coupling": 0.45}, "below_the_conduction_band_eV": {"HSE06": 0.78, "screened hybrid": 0.97, "r²SCAN+rVV10": 0.61, "rev-vdW-DF2": 0.65, "r²SCAN+rVV10 with spin–orbit coupling": 0.59}}, {"transition": "(-1/-2)", "from_the_vacuum_eV": {"HSE06": -3.38, "screened hybrid": -3.17, "r²SCAN+rVV10": -3.35, "rev-vdW-DF2": -3.4, "r²SCAN+rVV10 with spin–orbit coupling": -3.34}, "above_the_valence_band_eV": {"HSE06": 1.84, "screened hybrid": 2.23, "r²SCAN+rVV10": 1.73, "rev-vdW-DF2": 1.68, "r²SCAN+rVV10 with spin–orbit coupling": 1.6}, "below_the_conduction_band_eV": {"HSE06": -0.27, "screened hybrid": -0.32, "r²SCAN+rVV10": -0.55, "rev-vdW-DF2": -0.57, "r²SCAN+rVV10 with spin–orbit coupling": -0.56}, "notes_on_the_results": {"caution": ["In HSE06 and the screened hybrid the perfect sheet's own level for trapped electrons is deeper than this one or within 0.2 eV of it, so in this step the defect holds them little better, if at all. At the charge -2, r²SCAN+rVV10 has another shape or spin than HSE06, and rev-vdW-DF2 starts from that."]}}], "agreement_of_the_methods": "HSE06, r²SCAN+rVV10 and rev-vdW-DF2 agree on the sign of the formation energy from the elements, and span 0.10 eV, or 4% of the largest. HSE06, screened hybrid, r²SCAN+rVV10 and rev-vdW-DF2 agree on its charge at mid-gap, though a level lies close to there. From the vacuum, the 4 functionals' (+1/0) levels span 0.09 eV, or 6% of HSE06's gap. From the vacuum, the 4 functionals' (0/-1) levels span 0.20 eV, or 13% of HSE06's gap. From the vacuum, the 4 functionals' (-1/-2) levels span 0.23 eV, or 15% of HSE06's gap.", "states": [{"charge": 1, "method": "HSE06", "net_spin_μB": 2, "structure": "One V lies 0.08 Å along the normal and 0.09 Å sideways from a site of Mo, with 1 C at 2.06 Å, 5 Te at 2.70 (×4) and 2.73 Å and 6 Mo at 3.44 (×2), 3.55 (×2) and 3.58 (×2) Å. One C lies 1.46 Å inwards and 0.09 Å sideways from a site of Te, with 2 Mo at 2.01 Å, 1 V at 2.06 Å and 1 Te at 2.31 Å. The two sites are 2.71 Å apart. The V and the C are 2.06 Å apart.", "largest_moments_μB": ["V 1.49", "Mo 0.46", "Mo 0.46", "Mo -0.15", "Mo -0.15", "Mo -0.10", "Mo 0.07"], "Bader_charges_e": ["V +1.18", "C -1.15"], "one_electron_levels_in_the_gap_eV": {"HSE06": ["1.00: up, empty, 62% on Mo, 19% on Te, 15% on V", "1.24: up, empty, 67% on Mo, 18% on Te, 13% on V", "1.54: up, empty, 42% on Mo, 34% on Te, 20% on V", "0.54: down, empty, 62% on Mo, 28% on Te, 7% on V", "0.64: down, empty, 63% on Mo, 24% on Te, 8% on V, 6% on C"], "r²SCAN+rVV10 with spin–orbit coupling": ["0.09: empty", "0.19: empty", "0.71: empty", "0.86: empty"]}, "charge_correction_eV": 0.64, "nearest_atoms": ["V 0.00 -1.32 -0.16", "C 0.00 0.70 0.23", "Mo -1.73 1.65 -0.17", "Mo 1.73 1.65 -0.17", "Te 0.00 0.63 -2.08", "Te 1.70 -2.33 1.67", "Te -1.70 -2.33 1.67", "Te 1.78 -2.43 -1.85", "Te -1.78 -2.43 -1.85", "Te -1.71 3.58 1.71", "Te 1.71 3.58 1.71", "Te 3.43 0.63 1.69", "Te -3.43 0.63 1.69", "Mo 1.73 -4.45 -0.04", "Mo -1.73 -4.45 -0.04", "Mo -3.55 -1.41 -0.07", "Mo 3.55 -1.41 -0.07", "Mo 0.00 4.63 -0.09", "Te -1.79 3.70 -1.91", "Te 1.79 3.70 -1.91", "Te 3.57 0.61 -1.87", "Te -3.57 0.61 -1.87"], "next_states_found": [{"higher_by_eV": {"HSE06": 0.07}, "net_spin_μB": 0, "structure": "One V lies 0.06 Å along the normal and 0.06 Å sideways from a site of Mo, with 1 C at 2.01 Å, 5 Te at 2.69 (×2), 2.70 (×2) and 2.75 Å and 6 Mo at 3.46 (×2), 3.56 (×3) and 3.57 Å. One C lies 1.48 Å inwards from a site of Te, with 1 V at 2.01 Å, 2 Mo at 2.04 Å and 1 Te at 2.28 Å. The two sites are 2.71 Å apart. The V and the C are 2.01 Å apart. Its moments are opposed (a broken-symmetry state), so this isn't a true gap between multiplets."}, {"higher_by_eV": {"HSE06": 0.12}, "net_spin_μB": 0, "structure": "One V lies 0.06 Å along the normal and 0.18 Å sideways from a site of Mo, with 1 C at 2.03 Å, 5 Te at 2.62 (×2) and 2.71 (×3) Å and 5 Mo at 3.24, 3.33, 3.49, 3.52 and 3.66 Å. One C lies 1.43 Å inwards and 0.11 Å sideways from a site of Te, with 2 Mo at 1.96 and 2.08 Å, 1 V at 2.03 Å and 1 Te at 2.32 Å. The two sites are 2.70 Å apart. The V and the C are 2.03 Å apart."}]}, {"charge": 0, "method": "HSE06", "net_spin_μB": 1, "structure": "One V lies 0.09 Å along the normal and 0.10 Å sideways from a site of Mo, with 1 C at 2.13 Å, 5 Te at 2.70 Å and 6 Mo at 3.40 (×2), 3.56 (×2) and 3.60 (×2) Å. One C lies 1.41 Å inwards and 0.14 Å sideways from a site of Te, with 2 Mo at 1.99 Å, 1 V at 2.13 Å and 1 Te at 2.35 Å. The two sites are 2.71 Å apart. The V and the C are 2.13 Å apart.", "largest_moments_μB": ["V 1.53", "Mo -0.18", "Mo -0.18", "Mo 0.11", "Mo -0.08", "Mo -0.08", "Mo 0.08"], "Bader_charges_e": ["V +1.17", "C -1.12"], "one_electron_levels_in_the_gap_eV": {"HSE06": ["1.23: up, empty, 65% on Mo, 18% on Te, 13% on V", "0.07: down, filled, 69% on Mo, 26% on Te", "0.87: down, empty, 63% on Mo, 22% on Te, 8% on C, 7% on V"], "r²SCAN+rVV10 with spin–orbit coupling": ["0.32: empty", "0.86: empty"]}, "nearest_atoms": ["V 0.00 -1.34 -0.17", "C 0.00 0.74 0.28", "Mo 1.74 1.58 -0.16", "Mo -1.74 1.58 -0.16", "Te 0.00 0.59 -2.06", "Te 1.70 -2.34 1.66", "Te -1.70 -2.34 1.66", "Te -1.78 -2.45 -1.85", "Te 1.78 -2.45 -1.85", "Te -1.72 3.54 1.71", "Te 1.72 3.54 1.71", "Te 3.45 0.60 1.71", "Te -3.45 0.60 1.71", "Mo 1.77 -4.47 -0.04", "Mo -1.77 -4.47 -0.04", "Mo -3.56 -1.41 -0.07", "Mo 3.56 -1.41 -0.07", "Mo 0.00 4.62 -0.07", "Te -1.78 3.66 -1.88", "Te 1.78 3.66 -1.88", "Te 3.57 0.59 -1.89", "Te -3.57 0.59 -1.89"], "next_states_found": [{"higher_by_eV": {"HSE06": 0.07}, "net_spin_μB": 1, "structure": "One V lies 0.07 Å along the normal from a site of Mo, with 1 C at 1.94 Å, 5 Te at 2.67 (×4) and 2.74 Å and 6 Mo at 3.47, 3.49, 3.52 (×2) and 3.54 (×2) Å. One C lies 1.43 Å inwards and 0.11 Å sideways from a site of Te, with 1 V at 1.94 Å, 2 Mo at 2.08 Å and 1 Te at 2.31 Å. The two sites are 2.71 Å apart. The V and the C are 1.95 Å apart. Its moments are opposed (a broken-symmetry state), so this isn't a true gap between multiplets."}, {"higher_by_eV": {"HSE06": 0.46}, "net_spin_μB": 3, "structure": "One V lies 0.05 Å along the normal from a site of Mo, with 1 C at 1.98 Å, 5 Te at 2.68 (×3), 2.70 and 2.76 Å and 6 Mo at 3.49, 3.52, 3.58 (×2), 3.59 and 3.61 Å. One C lies 1.49 Å inwards from a site of Te, with 1 V at 1.98 Å, 2 Mo at 2.07 Å and 1 Te at 2.25 Å. The two sites are 2.71 Å apart. The V and the C are 1.98 Å apart."}]}, {"charge": -1, "method": "HSE06", "net_spin_μB": 0, "structure": "One V lies 0.08 Å along the normal and 0.06 Å sideways from a site of Mo, with 1 C at 2.00 Å, 5 Te at 2.68 (×4) and 2.71 Å and 6 Mo at 3.41 (×2), 3.55 (×2) and 3.58 (×2) Å. One C lies 1.37 Å inwards from a site of Te, with 1 V at 2.00 Å, 2 Mo at 2.04 Å and 1 Te at 2.37 Å. The two sites are 2.71 Å apart. The V and the C are 1.99 Å apart.", "largest_moments_μB": ["V 1.09", "Mo -0.28", "Mo -0.28", "Mo -0.16", "Mo -0.16", "Mo -0.11", "Mo -0.11"], "Bader_charges_e": ["V +1.20", "C -1.11"], "one_electron_levels_in_the_gap_eV": {"HSE06": ["0.14: up, filled, 63% on Mo, 24% on Te, 10% on V", "1.38: up, empty, 67% on Mo, 16% on Te, 15% on V", "0.19: down, filled, 61% on Mo, 30% on Te, 7% on V", "0.25: down, filled, 63% on Mo, 24% on Te, 7% on V, 6% on C"], "r²SCAN+rVV10 with spin–orbit coupling": ["0.03 (×2): filled", "0.11 (×2): filled"]}, "charge_correction_eV": 0.64, "nearest_atoms": ["V 0.00 -1.30 -0.17", "C 0.00 0.63 0.31", "Mo -1.70 1.65 -0.18", "Mo 1.70 1.65 -0.18", "Te 0.00 0.64 -2.06", "Te 1.69 -2.28 1.66", "Te -1.69 -2.28 1.66", "Te 1.77 -2.40 -1.85", "Te -1.77 -2.40 -1.85", "Te 3.40 0.67 1.69", "Te -3.40 0.67 1.69", "Te -1.71 3.61 1.69", "Te 1.71 3.61 1.69", "Mo 1.77 -4.41 -0.04", "Mo -1.77 -4.41 -0.04", "Mo 3.55 -1.35 -0.08", "Mo -3.54 -1.35 -0.08", "Mo 0.00 4.70 -0.08", "Te 3.55 0.67 -1.88", "Te -3.55 0.67 -1.88"], "next_states_found": [{"higher_by_eV": {"HSE06": 0.53}, "net_spin_μB": 2, "structure": "One V lies 0.11 Å along the normal and 0.13 Å sideways from a site of Mo, with 1 C at 2.16 Å, 5 Te at 2.69 (×2), 2.71 (×2) and 2.72 Å and 6 Mo at 3.24, 3.27, 3.54, 3.59, 3.62 and 3.65 Å. One C lies 1.12 Å inwards and 0.12 Å sideways from a site of Te, with 2 Mo at 1.90 and 1.98 Å and 1 V at 2.16 Å. The two sites are 2.71 Å apart. The V and the C are 2.17 Å apart."}]}, {"charge": -2, "method": "HSE06", "net_spin_μB": 1, "structure": "One V lies 0.07 Å along the normal and 0.09 Å sideways from a site of Mo, with 1 C at 1.99 Å, 5 Te at 2.66 (×2), 2.70 (×2) and 2.75 Å and 5 Mo at 3.41, 3.48, 3.54, 3.59 and 3.61 Å. One C lies 1.45 Å inwards and 0.11 Å sideways from a site of Te, with 1 V at 1.99 Å, 2 Mo at 2.05 and 2.10 Å and 1 Te at 2.29 Å. The two sites are 2.71 Å apart. The V and the C are 1.98 Å apart.", "largest_moments_μB": ["V 1.24", "Mo -0.70", "Mo 0.67", "Mo 0.44", "Mo -0.36", "Mo -0.20", "Mo -0.16"], "Bader_charges_e": ["V +1.24", "C -1.14"], "one_electron_levels_in_the_gap_eV": {"HSE06": ["0.11: up, filled, 69% on Mo, 25% on Te, 5% on V", "0.66: up, filled, 62% on Mo, 22% on Te, 12% on V", "0.30: down, filled, 61% on Mo, 27% on Te, 7% on V, 5% on C", "0.46: down, filled, 60% on Mo, 33% on Te, 5% on V"], "r²SCAN+rVV10 with spin–orbit coupling": ["0.02 (×3): filled", "0.05: filled", "0.17 (×2): filled", "0.66: filled", "0.95: empty"]}, "charge_correction_eV": 2.58, "nearest_atoms": ["V -0.08 -1.32 -0.15", "C 0.07 0.62 0.24", "Mo 1.70 1.80 -0.18", "Mo -1.68 1.69 -0.19", "Te 0.03 0.67 -2.04", "Te 1.70 -2.25 1.65", "Te -1.73 -2.30 1.69", "Te -1.80 -2.40 -1.87", "Te 1.77 -2.36 -1.82", "Te -3.37 0.70 1.68", "Te 3.39 0.71 1.67", "Te -1.68 3.65 1.68", "Te 1.74 3.71 1.70", "Mo -3.56 -1.33 -0.08", "Mo -1.80 -4.42 -0.04", "Mo 1.78 -4.41 -0.04", "Mo 3.62 -1.35 -0.07", "Te 3.54 0.70 -1.85", "Mo 0.02 4.77 -0.09", "Te -3.52 0.69 -1.88"], "next_states_found": [{"higher_by_eV": {"HSE06": 0.1}, "net_spin_μB": 1, "structure": "One V lies 0.08 Å along the normal and 0.20 Å sideways from a site of Mo, with 1 C at 1.98 Å, 5 Te at 2.71 (×4) and 2.72 Å and 4 Mo at 3.19 (×2) and 3.58 (×2) Å. One C lies 1.08 Å inwards from a site of Te, with 1 V at 1.98 Å and 2 Mo at 2.00 Å. The two sites are 2.70 Å apart. The V and the C are 1.98 Å apart. Its moments are opposed (a broken-symmetry state), so this isn't a true gap between multiplets."}, {"higher_by_eV": {"HSE06": 0.32}, "net_spin_μB": 3, "structure": "One V lies 0.22 Å sideways from a site of Mo, with 1 C at 1.97 Å, 5 Te at 2.69, 2.72 (×2) and 2.74 (×2) Å and 4 Mo at 3.35 (×2) and 3.57 (×2) Å. One C lies 1.38 Å inwards and 0.12 Å sideways from a site of Te, with 1 V at 1.97 Å, 2 Mo at 2.03 Å and 1 Te at 2.38 Å. The two sites are 2.71 Å apart. The V and the C are 1.97 Å apart."}]}], "lowest_neutral_shapes_of_the_search": [{"method": "r²SCAN+rVV10, roughly, in the small cell", "above_the_lowest_eV": 0.0, "net_spin_μB": 1, "structure": "One V lies 0.05 Å along the normal and 0.09 Å sideways from a site of Mo, with 1 C at 2.06 Å, 5 Te at 2.69 (×2) and 2.71 (×3) Å and 6 Mo at 3.40, 3.42, 3.56, 3.58, 3.62 and 3.64 Å. One C lies 1.37 Å inwards and 0.06 Å sideways from a site of Te, with 2 Mo at 2.01 and 2.04 Å, 1 V at 2.06 Å and 1 Te at 2.38 Å. The two sites are 2.71 Å apart. The V and the C are 2.06 Å apart."}, {"method": "r²SCAN+rVV10, roughly, in the small cell", "above_the_lowest_eV": 1.18, "net_spin_μB": 5, "structure": "One V lies 0.23 Å sideways from a site of Mo, with 1 C at 2.00 Å, 5 Te at 2.73 (×3) and 2.75 (×2) Å and 4 Mo at 3.40, 3.42, 3.59 and 3.62 Å. One C lies 1.38 Å inwards and 0.15 Å sideways from a site of Te, with 1 V at 2.00 Å, 2 Mo at 2.02 and 2.05 Å and 1 Te at 2.39 Å. The two sites are 2.72 Å apart. The V and the C are 2.00 Å apart."}], "run_times": ["r²SCAN+rVV10 single point in our DFT code (36 atoms): 14 s on 4 vCPUs (AMD EPYC).", "r²SCAN+rVV10 rough relaxations of the search, up to eight in turn, in our DFT code, 18 runs (36 atoms): 181 to 2,138 s each on 4 vCPUs (AMD EPYC 9755).", "relaxations with a learned potential, and not DFT (36 atoms): 9 s on one shared H100.", "r²SCAN+rVV10 single point in our DFT code, 6 runs (108 atoms): 43 to 295 s each on 16 vCPUs (AMD EPYC, AMD EPYC 9755).", "r²SCAN+rVV10 relaxation in our DFT code, 12 runs (108 atoms): 193 to 700 s each on 16 vCPUs (AMD EPYC 9755, Intel Xeon 6975P-C).", "HSE06 single point in our DFT code (108 atoms): 14 s on one H100.", "HSE06 relaxation in our DFT code, 14 runs (108 atoms): 15 to 68 s each on one H100.", "HSE06 search for a lower electronic state in our DFT code, 6 runs (108 atoms): 62 to 139 s each on one H100.", "r²SCAN+rVV10 search for a lower electronic state in our DFT code, 5 runs (108 atoms): 639 to 2,946 s each on 16 vCPUs (AMD EPYC 9755).", "screened hybrid single point in our DFT code (108 atoms): 31 s on one H200.", "screened hybrid single point with a search for a lower electronic state in our DFT code, 4 runs (108 atoms): 141 to 177 s each on one H100.", "rev-vdW-DF2 single point in our DFT code (108 atoms): 26 s on 16 vCPUs (AMD EPYC).", "rev-vdW-DF2 relaxation with a search for a lower electronic state in our DFT code, 4 runs (108 atoms): 165 to 556 s each on 16 vCPUs (AMD EPYC 9755).", "r²SCAN+rVV10 spin–orbit single point in our DFT code (108 atoms): 15 s on one H200.", "r²SCAN+rVV10 spin–orbit single point with a search for a lower electronic state in our DFT code, 4 runs (108 atoms): 27 to 69 s each on one H100."]}